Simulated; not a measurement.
{"formula": "Y2RuRhZn", "space_group": "Imm2", "property": "Bader charges", "method": {"name": "r²SCAN, with Bader's analysis of the density", "program": "our DFT code", "known_error": "In our tests on over 100 crystals, our DFT code's and VASP's mean charges of an element differed by 0.01 e in the median, and by about 0.3 e at most, in perchlorates, where our DFT code's match a calculation with all the electrons."}, "notes": ["A Bader charge is not an oxidation state: in a salt it's usually smaller, and in an alloy it also counts how the atoms share the space.", "Our own script averages the atoms' charges, and gives any maximum of the density on a bond between two like atoms of a non-metal or metalloid to those atoms.", "Electrons between the atoms, as in an electride, count as an atom's unless the density has a maximum there."], "structure": {"cell": {"a": 4.127, "b": 8.205, "c": 5.827}, "sites": [["Y", "4d", 0, 0.2927, 0], ["Ru", "2a", 0, 0, 0.275], ["Rh", "2a", 0, 0, 0.7301], ["Zn", "2b", 0, 0.5, 0.5085]], "relaxed_in": "r²SCAN", "starting_structure": "a calculated one from the Open Quantum Materials Database"}, "values": {"mean_charges_e": {"Y": 1.59, "Ru": -1.49, "Rh": -1.51, "Zn": -0.19}, "mean_basin_volumes_Å3": {"Y": 15.7, "Ru": 25.3, "Rh": 24.8, "Zn": 17.2}}, "ground_state": {"method": "r²SCAN", "program": "our DFT code", "energy_above_hull_meV_per_atom": 12, "magnetic_order": "none"}, "run_times": {"this_property": ["Our DFT code, r²SCAN single point with Bader charges (5 atoms, 864 k-points): 25 s on 4 vCPUs (AMD EPYC)."]}}